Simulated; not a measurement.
{"formula": "KCeCl5", "space_group": "C2/c", "property": "orbital make-up of the electronic states", "method": {"name": "r²SCAN+rVV10, with Löwdin's projections of the states", "program": "our DFT code", "known_error": "In our tests on 61 crystals, our DFT code and VASP agreed within 0.05 eV on a centre and 1 point on a share nine times in ten, but another choice of orbitals often changes a share by 10 to 60% of itself, and typically moves a centre by 0.1 eV, or by 0.3 for an early metal's d and 0.7 for a metal's p."}, "notes": ["Our DFT code projects the states on free atoms' orbitals, made orthogonal by Löwdin's method, and our own script averages over energy, so counts and shares are approximate.", "A shell's centre is the mean energy of the middle 80% of its filled states, over all its element's atoms, and its marks are the means around their 10% and 90% points. Its count includes its share of the bonds, so a formally empty shell has one too.", "Energies are from the valence-band top, and states are counted down to −12 eV, or −17 for K 3p, Ce 5d and Cl 3p. A shell may have gaps between its marks, so its centre is a mean and needn't be a level. Weight in a distant band can pull a mark far out, and the centre too.", "The shares of the highest filled and the lowest empty state are means over any states that are degenerate with them. Those within 0.3 eV can differ, since a flatter band nearby can outweigh that state.", "The rest of the states lies in shells that aren't named, such as most elements' outer s, or in no orbital, as between the atoms. Most metals' empty p shells aren't projected on, so their neighbours' counts and shares take in part of that weight.", "The d shell of Ce is wide enough to take in part of the neighbours' states, so its weight in the filled states can be too high.", "These states are calculated without spin–orbit coupling, which would split Ce 4f.", "The remaining notes are on the crystal's structure and ground state.", "The gap of a halide in r²SCAN+rVV10 is typically 25 to 35% too narrow, by our tests."], "caution": "The crystal's structure or ground state is in some doubt; see the notes after the results.", "structure": {"cell": {"a": 11.513, "b": 7.424, "c": 10.921, "beta": 114.11}, "sites": [["K", "4e", 0, 0.4932, 0.25], ["Ce", "4a", 0, 0, 0], ["Cl", "4e", 0, 0.0509, 0.25], ["Cl", "8f", 0.1093, 0.3114, 1.0283], ["Cl", "8f", 0.2127, 0.16, 0.6247]], "relaxed_in": "r²SCAN+rVV10", "starting_structure": "a calculated one from the Alexandria database"}, "values": {"filled_shells": {"K 3p": {"electrons_per_atom": 6.0, "centre_eV": -11.32, "lower_mark_eV": -11.4, "upper_mark_eV": -11.3}, "Ce 5d": {"electrons_per_atom": 2.0, "centre_eV": null, "lower_mark_eV": null, "upper_mark_eV": -1.1}, "Ce 4f": {"electrons_per_atom": 1.0, "centre_eV": -0.76, "lower_mark_eV": -1.6, "upper_mark_eV": -0.3}, "Cl 3p": {"electrons_per_atom": 5.4, "centre_eV": -1.2, "lower_mark_eV": -2.3, "upper_mark_eV": -0.3}}, "shares_within_0.3_eV_of_the_valence_band_top_percent": {"Cl 3p": 94, "Ce 4f": 3, "Ce 5d": 1, "the rest": 1}, "shares_within_0.3_eV_of_the_conduction_band_bottom_percent": {"Ce 4f": 96, "Cl 3p": 4}, "shares_of_the_highest_filled_state_percent": {"Cl 3p": 99, "Ce 5d": 1}, "shares_of_the_lowest_empty_state_percent": {"Ce 4f": 100}}, "ground_state": {"method": "r²SCAN+rVV10", "program": "our DFT code", "energy_above_hull_meV_per_atom": 53, "magnetic_order": "none"}, "notes_on_the_results": {"notes": ["Part of Ce 5d lies far down, among the s bands, which pull its lower mark down to −13.5 eV, and can pull its centre too, which comes out at −3.67 eV, so neither is given as a value.", "The highest energy at which K 3p holds most of the states is −11.20 eV, and the next band begins 8.00 eV above that.", "The remaining notes are on the crystal's structure and ground state.", "The crystal's relaxation moved far from the starting structure."]}, "run_times": {"this_property": ["Our DFT code, r²SCAN+rVV10 single point with density of states (14 atoms, 5×5×5 k-mesh, 10×10×10 k-mesh for the density of states): 92 s on 16 vCPUs (Intel Xeon)."]}}